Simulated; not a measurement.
{"formula": "Cd4Te3S", "space_group": "Pmn2_1", "property": "phonon spectrum", "method": {"name": "harmonic phonons by finite displacements in r²SCAN+rVV10", "program": "The DFT code for the forces and phonopy 4.13 for the interpolation, with our own scripts for the force constants and sums", "known_error": "In our tests of r²SCAN on insulators without moments, the highest optical frequency at Γ, without any longitudinal shift, was typically 1.3% from the measured one (91 crystals) and the entropy at 298 K 1.2% (62), with nine in ten within about 6 and 4%, but one soft polar mode was 30% too low."}, "notes": ["The force constants are from frozen waves at 8 distinct wavevectors, on a superlattice that is at least 14 Å across.", "The LO–TO splitting is from Born charges and ε∞ found by perturbation theory with r²SCAN.", "The optical frequencies at Γ are without the shift of the longitudinal modes.", "The sums over the modes are given whether or not the crystal survives to each temperature, and leave out anharmonicity and thermal expansion.", "An instability between the calculated wavevectors could be missed, as could a weak one to a uniform strain.", "The Debye temperature is that of a Debye spectrum with the same mean frequency, and can lie far from the usual one, which rests on the sound waves.", "The dispersion's lines are in the reciprocal axes of the conventional cell, and run from Γ up to the wave that doubles the primitive cell. A point with * is interpolated, which is least sure for the lowest branches, and can make a real mode imaginary. At ζ = 0 the longitudinal modes have their shift for that direction.", "Wavevectors q are in the reciprocal axes of the conventional cell.", "The values leave out spin–orbit coupling.", "The remaining notes are on the crystal's structure and ground state.", "The gap in r²SCAN+rVV10 is typically 20 to 30% too narrow, by our tests.", "With spin–orbit coupling a gap in r²SCAN+rVV10 is usually too narrow, so it needn't be nearer the real one than the gap without."], "caution": "The crystal's structure or ground state is in some doubt; see the notes after the results.", "values": {"has_imaginary_modes": false, "highest_frequency_cm-1": 279, "optical_frequencies_at_gamma_cm-1": [27, 29, 30, 35, 42, 42, 44, 47, 48, 50, 51, 52, 52, 56, 96, 96, 104, 115, 116, 116, 131, 132, 135, 140, 140, 140, 141, 142, 143, 143, 145, 145, 147, 150, 151, 151, 152, 154, 157, 258, 260, 262, 262, 265, 265], "highest_longitudinal_frequency_at_gamma_cm-1": 279, "frequencies_at_zone_boundary_cm-1": {"q = (0, 1/2, 0)": [22, 24, 28, 29, 30, 31, 34, 34, 37, 39, 47, 47, 51, 52, 53, 55, 66, 73, 104, 105, 110, 116, 121, 128, 136, 138, 139, 140, 140, 140, 143, 144, 145, 145, 148, 149, 150, 151, 151, 152, 158, 163, 258, 259, 263, 264, 265, 273], "q = (0, 0, 1/2)": [25, 25, 25, 25, 32, 32, 34, 34, 37, 37, 38, 38, 51, 51, 51, 51, 79, 79, 113, 113, 114, 114, 121, 121, 137, 137, 140, 140, 143, 143, 145, 145, 147, 147, 148, 148, 150, 150, 150, 150, 160, 160, 258, 258, 260, 260, 271, 271], "q = (1/2, 0, 0)": [25, 25, 27, 27, 37, 37, 46, 46, 48, 48, 51, 51, 52, 52, 53, 53, 61, 61, 104, 104, 111, 111, 118, 118, 135, 135, 140, 140, 140, 140, 144, 144, 146, 146, 148, 148, 151, 151, 154, 154, 161, 161, 261, 261, 265, 265, 271, 271], "q = (1/2, 0, 1/2)": [31, 31, 33, 33, 34, 34, 39, 39, 40, 40, 44, 44, 52, 52, 54, 54, 84, 84, 91, 91, 116, 116, 123, 123, 138, 138, 139, 139, 143, 143, 144, 144, 145, 145, 147, 147, 151, 151, 153, 153, 162, 162, 260, 260, 262, 262, 271, 271], "q = (0, 1/2, 1/2)": [32, 32, 33, 33, 34, 34, 34, 34, 37, 37, 41, 41, 42, 42, 47, 47, 90, 90, 97, 97, 120, 120, 120, 120, 138, 138, 142, 142, 143, 143, 145, 145, 146, 146, 148, 148, 150, 150, 151, 151, 162, 162, 257, 257, 262, 262, 271, 271], "q = (1/2, 1/2, 0)": [33, 33, 34, 34, 36, 36, 38, 38, 42, 42, 45, 45, 54, 54, 56, 56, 79, 79, 87, 87, 112, 112, 123, 123, 135, 135, 139, 139, 141, 141, 142, 142, 145, 145, 148, 148, 153, 153, 154, 154, 160, 160, 261, 261, 264, 264, 270, 270], "q = (1/2, 1/2, 1/2)": [35, 35, 36, 36, 37, 37, 40, 40, 41, 41, 45, 45, 45, 45, 47, 47, 100, 100, 103, 103, 105, 105, 106, 106, 139, 139, 141, 141, 145, 145, 145, 145, 147, 147, 148, 148, 152, 152, 153, 153, 160, 160, 261, 261, 264, 264, 269, 269]}, "dispersion_cm-1": {"(ζ, 0, 0)": {"ζ = 0": [0, 0, 0, 27, 29, 30, 35, 42, 42, 44, 47, 47, 50, 51, 52, 52, 56, 96, 96, 104, 115, 116, 116, 132, 132, 135, 140, 140, 140, 141, 142, 143, 145, 145, 147, 150, 151, 151, 151, 154, 157, 161, 260, 262, 262, 265, 265, 272], "ζ = 1/4*": [13, 14, 29, 33, 35, 37, 38, 40, 42, 44, 47, 49, 50, 51, 53, 53, 55, 80, 103, 108, 111, 113, 114, 125, 135, 137, 137, 140, 141, 142, 142, 143, 144, 146, 148, 149, 150, 151, 152, 154, 158, 161, 260, 261, 264, 265, 266, 273], "ζ = 1/2": [25, 25, 27, 27, 37, 37, 46, 46, 48, 48, 51, 51, 52, 52, 53, 53, 61, 61, 104, 104, 111, 111, 118, 118, 135, 135, 140, 140, 140, 140, 144, 144, 146, 146, 148, 148, 151, 151, 154, 154, 161, 161, 261, 261, 265, 265, 271, 271]}, "(0, ζ, 0)": {"ζ = 0": [0, 0, 0, 27, 29, 30, 35, 42, 42, 44, 47, 47, 50, 51, 52, 52, 56, 96, 96, 104, 115, 116, 116, 131, 132, 135, 140, 140, 141, 141, 143, 143, 145, 145, 147, 150, 151, 151, 152, 154, 157, 161, 258, 260, 262, 264, 265, 277], "ζ = 1/4*": [14, 14, 28, 31, 33, 36, 38, 38, 38, 41, 43, 45, 47, 48, 52, 54, 55, 92, 101, 101, 112, 118, 119, 131, 133, 137, 138, 140, 140, 142, 142, 143, 145, 146, 146, 150, 150, 150, 152, 153, 158, 162, 258, 260, 261, 264, 265, 275], "ζ = 1/2": [22, 24, 28, 29, 30, 31, 34, 34, 37, 39, 47, 47, 51, 52, 53, 55, 66, 73, 104, 105, 110, 116, 121, 128, 136, 138, 139, 140, 140, 140, 143, 144, 145, 145, 148, 149, 150, 151, 151, 152, 158, 163, 258, 259, 263, 264, 265, 273]}, "(0, 0, ζ)": {"ζ = 0": [0, 0, 0, 27, 29, 30, 35, 42, 42, 44, 47, 47, 50, 51, 52, 52, 56, 96, 96, 104, 115, 116, 116, 131, 132, 136, 140, 140, 141, 142, 143, 143, 143, 145, 147, 150, 151, 151, 152, 154, 157, 162, 258, 261, 262, 262, 265, 279], "ζ = 1/4*": [14, 15, 28, 28, 32, 36, 37, 37, 40, 40, 41, 44, 49, 50, 50, 50, 53, 102, 103, 106, 112, 117, 117, 127, 134, 139, 140, 140, 142, 143, 143, 144, 146, 146, 146, 148, 150, 151, 152, 152, 159, 161, 258, 260, 261, 261, 266, 276], "ζ = 1/2": [25, 25, 25, 25, 32, 32, 34, 34, 37, 37, 38, 38, 51, 51, 51, 51, 79, 79, 113, 113, 114, 114, 121, 121, 137, 137, 140, 140, 143, 143, 145, 145, 147, 147, 148, 148, 150, 150, 150, 150, 160, 160, 258, 258, 260, 260, 271, 271]}}, "density_of_states": {"bin_width_cm-1": 20, "percent_of_modes": [1, 17, 16, 1, 3, 9, 8, 29, 3, 0, 0, 0, 2, 10]}, "mean_frequency_cm-1": 118, "mean_frequency_by_element_cm-1": {"Cd": 95, "Te": 108, "S": 242}, "debye_temperature_of_the_mean_frequency_K": 227, "widest_gap_cm-1": 94, "branch_groups": [{"branches": 42, "range_cm-1": [0, 163], "kinetic_energy_percent": {"Cd": 56, "Te": 43}}, {"branches": 6, "range_cm-1": [257, 279], "kinetic_energy_percent": {"S": 89, "Cd": 11}}], "zero_point_energy_meV_per_atom": 22.0, "vibrational_free_energy_meV_per_atom": {"50 K": 20, "100 K": 12, "200 K": -18, "298 K": -59, "600 K": -229, "1000 K": -514}, "vibrational_entropy_J_per_K_mol_atoms": {"50 K": 9.7, "100 K": 20.6, "200 K": 35.5, "298 K": 44.9, "600 K": 62.0, "1000 K": 74.7}, "isochoric_heat_capacity_J_per_K_mol_atoms": {"50 K": 12.2, "100 K": 19.1, "200 K": 23.1, "298 K": 24.1, "600 K": 24.7, "1000 K": 24.9}, "isochoric_specific_heat_at_298_K_J_per_g_K": 0.223, "mean_on_site_force_constant_N_per_m": {"Cd": 80, "Te": 106, "S": 118}, "rms_displacement_along_one_axis_at_298_K_Å": {"Cd": 0.154, "Te": 0.134, "S": 0.129}, "rms_displacement_along_one_axis_at_0_K_Å": {"Cd": 0.049, "Te": 0.043, "S": 0.054}, "rms_displacement_by_axis_at_298_K_Å": {"Cd": {"a": 0.152, "b": 0.154, "c": 0.155}, "Te": {"a": 0.134, "b": 0.135, "c": 0.134}, "S": {"a": 0.128, "b": 0.13, "c": 0.13}}}, "structure": {"cell": {"a": 8.967, "b": 7.758, "c": 7.35}, "sites": [["Cd", "2a", 0, 0.1373, 0], ["Cd", "2a", 0, 0.8262, 0.4629], ["Cd", "4b", 0.2339, 0.6756, 0.0019], ["Te", "2a", 0, 0.1593, 0.6167], ["Te", "4b", 0.248, 0.3298, 0.1184], ["S", "2a", 0, 0.8284, 0.1166]], "relaxed_in": "r²SCAN+rVV10", "starting_structure": "a calculated one from the Alexandria database"}, "ground_state": {"method": "r²SCAN+rVV10", "program": "dft", "energy_above_hull_meV_per_atom": 14, "magnetic_order": "none"}, "notes_on_the_results": {"notes": ["The zone's boundary is listed only where a wave doubles the cell. The softest mode there has 54% of its kinetic energy on Cd and 45% on Te, and moves the atoms mostly along a. Cd moves furthest.", "The remaining notes are on the crystal's structure and ground state.", "The ground state's band edges weren't searched for again with spin–orbit coupling, so its gap with that may be too wide."]}, "run_times": {"this_property": ["r²SCAN+rVV10 single point (16 atoms, 64 k-points): 59 s on 4 vCPUs (AMD EPYC).", "r²SCAN+rVV10 single point, 118 runs: from 14 s (16 atoms, 64 k-points) to 2.7 min (32 atoms, 32 k-points) on 16 vCPUs, summing to 2.0 h.", "r²SCAN DFPT permittivity and Born charges with their ground state (16 atoms, 54 k-points, 250-point k-mesh for the density and further k-points of its own for the field's response): 5.6 min on 16 vCPUs (AMD EPYC).", "phonopy, phonon spectrum and thermal properties from given force constants (16 atoms): 4 s on 4 vCPUs (AMD EPYC).", "phonopy, phonon density of states from given force constants (16 atoms): 2 s on 4 vCPUs (AMD EPYC).", "phonopy, phonon dispersion from given force constants (16 atoms): 1 s on 4 vCPUs (AMD EPYC).", "Together these used 33 vCPU-hours."]}}